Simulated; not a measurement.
{"material": "amorphous SiO₂/largely crystalline HfO₂ with an oxide layer of 75% Ga and 25% Al", "family": "dipole layers between amorphous silica and largely crystalline hafnia", "design": {"dopant": "Al", "codopant": "Ga", "share": 75}, "added_cations_1e14_per_cm2": {"Al": 1.81, "Ga": 5.44}, "method": "Learned potentials made this structure. NEP89 quenched the two films, and PET-MAD relaxed them, and then, with every mass set to 25 u, melted the middle of the stack at 5000 K, held it at 3200 K for 4.5 ps, cooled it to 1400 K in 9 ps and then to 100 K, and relaxed it. r²SCAN at 500 eV (PAW, Γ point, dipole correction) then relaxed it for up to 12 steps, towards 0.12 eV/Å. Atoms tagged 0 stayed where the potentials put them, and those tagged 2 moved as one body. The undoped stacks' and crystalline oxides' values were calculated beforehand in the DFT code, with the same PAW files. A threshold shift is the vacuum step of a blank, which is the same stack with a layer of HfO₂, less this stack's.", "check_against_measurements": "This method missed its check: for six elements, differences between mean shifts were 0.32 V off, where 0.25 was allowed and predicting no change gives 0.44. That supports a large change's direction, and not its size. The other quantities are unchecked. Measured with Al alone, in other stacks: +40 mV for each 10¹⁴/cm² (Suarez-Segovia et al., IEEE Electron Device Letters), and +0.12 V for 0.56 nm of its oxide (Zheng et al., IEEE Transactions on Electron Devices, 2022). No measured shift was compared for Ga.", "limits": "There is no silicon channel, gate metal or fixed charge, and the layer was put at the interface by hand. The potentials have no explicit long-range electrostatics. PET-MAD's energies favour large dipoles more than r²SCAN's do, so it probably exaggerates differences between layers. The slab's free faces can set its gap. The melt's height is fixed by an assumed volume for each oxide, which the added thickness mostly repeats.", "note": "This is one small glass. Its step scatters from glass to glass by 0.6 to 1.2 V, depending on the layer, so only the mean of many is a prediction. A state's shares are as the DFT code divides it among the atoms, and another division would give other shares.", "zero_of_the_shifts": "The blank only adds HfO₂ to HfO₂, which should shift nothing, yet its vacuum step lies 0.26 ± 0.05 V from that of the stack with no layer, for an unknown cause. So the zero of these shifts is unsure by about that much, and those from the blank were mostly more negative than the measured ones.", "threshold_shift_of_all_cells_V": {"mean": 0.098, "standard_error": 0.073, "cells": 128, "mean_from_the_stack_with_no_layer": 0.363}, "r2SCAN": {"vacuum_step_hafnia_less_silica_eV": -2.323, "slab_gap_eV": 3.418, "highest_filled_state_shares": {"O": 0.94, "Si": 0.01, "Hf": 0.0, "Al": 0.0, "Ga": 0.05}, "lowest_empty_state_shares": {"O": 0.56, "Si": 0.03, "Hf": 0.11, "Al": 0.01, "Ga": 0.28}, "threshold_shift_V": 1.233, "largest_force_left_eV_per_angstrom": 0.083, "dopants": {"Al": {"effective_coordination_number": 3.86, "oxygen_bond_angstrom": 1.765, "share_of_its_oxygens_on_Si": 0.29, "share_of_its_oxygens_on_Hf": 0.57}, "Ga": {"effective_coordination_number": 3.96, "oxygen_bond_angstrom": 1.859, "share_of_its_oxygens_on_Si": 0.61, "share_of_its_oxygens_on_Hf": 0.33}}, "Si_O_Si_bridges": 40, "oxygens_on_one_Si": 16, "O_O_bonds": 0}, "structure_from_the_learned_potentials": {"cell_angstrom": [10.5, 10.5, 29.0], "elements": "O O O Si O O Si Si O O O O O O Si O O Si Si O O O Si O O Si Si Si Si O O O Si Si O O O O O O O O O Si O Si O O O O O O Si Si Si O Si O Si O Si O O Si O Si Si O O O O O O O Hf Hf O O O Hf O O O Hf O Hf Hf O O O O Hf O Hf O O Hf O Hf O Hf O O Hf O Hf O O O O O O Hf O O O O Hf Hf Hf O O O O O Hf O Hf O O O Hf Hf Hf O O Hf O Hf O O O O O O O O O O O Al Ga O O Ga O Ga Al Ga Ga O O Ga O", "tags": "01010100010011000111100111110000001010000111001100110011100000001111001121211112211112222111111121111222212212222111221122211112121121122122112111111111111111111111", "positions_angstrom": [[1.491, 1.993, 8.972], [2.246, 4.272, 10.406], [9.067, 2.102, 5.466], [7.091, 8.585, 10.396], [9.126, 8.83, 7.624], [2.546, 6.33, 12.276], [10.117, 4.784, 8.348], [3.852, 3.66, 6.635], [1.049, 8.034, 7.69], [3.503, 0.722, 12.989], [8.272, 7.332, 5.623], [5.706, 0.946, 8.193], [7.273, 2.014, 10.039], [0.318, 10.152, 9.167], [5.2, 6.271, 7.25], [8.322, 10.027, 5.428], [3.523, 3.583, 8.195], [0.638, 0.989, 9.986], [2.162, 4.804, 11.928], [9.312, 6.519, 12.123], [8.927, 10.425, 14.656], [2.605, 4.09, 5.723], [10.39, 8.672, 8.626], [1.453, 0.639, 11.385], [7.841, 7.186, 9.993], [8.412, 2.055, 11.218], [7.798, 0.775, 13.913], [9.283, 6.595, 10.526], [1.323, 4.971, 6.097], [8.034, 4.657, 5.82], [4.728, 7.453, 6.244], [4.507, 6.543, 8.697], [7.152, 0.854, 8.944], [3.943, 8.838, 6.54], [3.2, 8.045, 10.567], [4.949, 4.838, 6.545], [9.836, 5.13, 9.911], [9.481, 3.463, 7.644], [6.614, 1.457, 5.747], [8.233, 0.871, 7.725], [0.058, 4.29, 5.358], [7.588, 9.97, 9.696], [0.793, 4.363, 12.615], [4.195, 8.008, 9.321], [1.112, 4.947, 7.725], [1.286, 8.006, 6.078], [9.833, 1.793, 10.486], [3.792, 2.185, 10.38], [4.82, 10.1, 6.113], [6.773, 6.34, 7.511], [8.218, 3.453, 11.952], [10.294, 7.74, 9.938], [9.26, 3.594, 6.027], [5.319, 1.043, 6.603], [2.731, 3.006, 9.462], [5.575, 8.568, 9.873], [2.005, 0.006, 12.766], [9.29, 6.03, 7.708], [9.034, 8.709, 5.999], [0.013, 8.662, 5.35], [8.076, 6.075, 6.627], [2.578, 8.879, 5.689], [1.52, 6.485, 5.6], [8.101, 0.973, 6.102], [7.24, 8.706, 11.977], [3.208, 7.814, 12.171], [4.306, 9.087, 16.573], [2.148, 8.916, 12.738], [3.565, 8.89, 8.119], [4.25, 2.17, 6.207], [1.15, 0.365, 14.126], [8.123, 0.884, 12.326], [6.895, 5.396, 22.944], [8.244, 7.35, 18.662], [4.182, 5.633, 23.044], [3.588, 5.539, 19.373], [0.202, 3.191, 15.308], [0.871, 0.785, 16.715], [5.26, 5.587, 18.378], [4.299, 1.73, 23.083], [8.206, 0.281, 23.086], [6.727, 5.215, 13.558], [7.341, 3.808, 19.77], [9.546, 8.946, 18.88], [6.297, 10.45, 14.109], [6.964, 7.323, 22.257], [1.4, 3.589, 21.475], [5.261, 7.346, 23.477], [10.48, 3.513, 23.063], [9.192, 0.423, 18.558], [10.121, 5.45, 17.524], [9.126, 4.069, 16.493], [6.165, 0.794, 19.224], [10.387, 9.646, 15.692], [8.252, 1.411, 20.797], [9.404, 5.286, 14.743], [9.557, 9.103, 22.879], [2.31, 4.117, 19.757], [0.568, 1.399, 18.652], [3.204, 8.307, 15.712], [7.84, 2.01, 18.872], [8.023, 8.081, 23.65], [8.31, 6.206, 21.113], [9.173, 5.133, 22.638], [5.69, 1.98, 21.65], [2.246, 8.538, 19.148], [2.713, 2.14, 22.002], [4.893, 5.42, 21.229], [4.737, 4.706, 15.51], [2.328, 5.046, 22.481], [2.977, 0.022, 23.243], [8.482, 9.037, 21.168], [6.384, 3.902, 21.496], [2.623, 6.717, 17.977], [2.857, 7.07, 20.399], [0.799, 10.009, 19.629], [10.256, 6.793, 23.123], [4.172, 8.96, 22.713], [1.741, 7.046, 16.169], [4.365, 1.035, 18.325], [4.63, 3.68, 23.558], [5.49, 0.041, 23.204], [8.018, 3.32, 22.542], [4.711, 2.831, 17.792], [0.226, 7.346, 19.763], [9.42, 5.863, 19.358], [2.574, 1.331, 19.085], [9.384, 1.825, 22.42], [8.867, 8.938, 16.878], [0.205, 0.375, 23.031], [7.462, 7.649, 14.551], [5.833, 4.317, 17.034], [6.826, 0.14, 21.578], [7.481, 7.503, 16.595], [9.772, 2.925, 18.264], [2.876, 7.373, 22.939], [1.686, 0.244, 21.51], [3.203, 9.572, 20.828], [1.292, 6.85, 21.732], [5.797, 8.794, 21.31], [0.365, 1.875, 20.811], [10.498, 5.074, 20.997], [0.834, 8.819, 21.846], [3.784, 9.379, 18.106], [5.727, 8.358, 16.632], [4.583, 7.996, 12.988], [7.456, 2.971, 17.105], [1.963, 5.266, 15.05], [5.405, 2.421, 13.323], [3.13, 2.433, 15.082], [0.435, 4.633, 14.254], [1.42, 1.82, 15.283], [7.541, 5.489, 16.634], [0.428, 7.924, 14.994], [8.234, 6.192, 13.527], [7.71, 2.271, 14.55], [4.691, 1.069, 14.491], [3.382, 4.166, 14.649], [6.244, 8.599, 13.437], [7.013, 3.492, 13.326], [0.823, 8.594, 17.512], [3.321, 3.964, 12.818], [4.05, 2.36, 12.102], [4.462, 0.229, 16.195]]}, "structure_after_r2SCAN": {"cell_angstrom": [10.5, 10.5, 29.0], "elements": "O O O Si O O Si Si O O O O O O Si O O Si Si O O O Si O O Si Si Si Si O O O Si Si O O O O O O O O O Si O Si O O O O O O Si Si Si O Si O Si O Si O O Si O Si Si O O O O O O O Hf Hf O O O Hf O O O Hf O Hf Hf O O O O Hf O Hf O O Hf O Hf O Hf O O Hf O Hf O O O O O O Hf O O O O Hf Hf Hf O O O O O Hf O Hf O O O Hf Hf Hf O O Hf O Hf O O O O O O O O O O O Al Ga O O Ga O Ga Al Ga Ga O O Ga O", "tags": "01010100010011000111100111110000001010000111001100110011100000001111001121211112211112222111111121111222212212222111221122211112121121122122112111111111111111111111", "positions_angstrom": [[1.491, 1.993, 8.972], [2.213, 4.24, 10.372], [9.067, 2.102, 5.466], [7.05, 8.581, 10.386], [9.126, 8.83, 7.624], [2.443, 6.241, 12.278], [10.117, 4.784, 8.348], [3.852, 3.66, 6.635], [1.049, 8.034, 7.69], [3.394, 0.612, 12.951], [8.272, 7.332, 5.623], [5.706, 0.946, 8.193], [7.261, 2.05, 10.0], [0.306, 10.157, 9.143], [5.2, 6.271, 7.25], [8.322, 10.027, 5.428], [3.523, 3.583, 8.195], [0.605, 0.998, 9.956], [2.055, 4.724, 11.897], [9.225, 6.49, 12.097], [8.762, 10.307, 14.525], [2.605, 4.09, 5.723], [10.39, 8.672, 8.626], [1.408, 0.63, 11.35], [7.803, 7.192, 9.964], [8.373, 2.052, 11.196], [7.651, 0.703, 13.819], [9.242, 6.594, 10.5], [1.323, 4.971, 6.097], [8.034, 4.657, 5.82], [4.728, 7.453, 6.244], [4.507, 6.543, 8.697], [7.152, 0.854, 8.944], [3.943, 8.838, 6.54], [3.127, 7.934, 10.526], [4.949, 4.838, 6.545], [9.82, 5.132, 9.909], [9.481, 3.463, 7.644], [6.614, 1.457, 5.747], [8.233, 0.871, 7.725], [0.058, 4.29, 5.358], [7.553, 9.972, 9.708], [0.663, 4.261, 12.516], [4.165, 7.992, 9.318], [1.112, 4.947, 7.725], [1.286, 8.006, 6.078], [9.8, 1.786, 10.48], [3.784, 2.15, 10.354], [4.82, 10.1, 6.113], [6.773, 6.34, 7.511], [8.197, 3.417, 11.992], [10.262, 7.748, 9.944], [9.26, 3.594, 6.027], [5.319, 1.043, 6.603], [2.733, 2.985, 9.444], [5.513, 8.58, 9.922], [1.898, -0.089, 12.702], [9.29, 6.03, 7.708], [9.034, 8.709, 5.999], [0.013, 8.662, 5.35], [8.076, 6.075, 6.627], [2.578, 8.879, 5.689], [1.52, 6.485, 5.6], [8.101, 0.973, 6.102], [7.187, 8.665, 11.974], [3.094, 7.724, 12.126], [4.044, 8.922, 16.445], [2.007, 8.824, 12.64], [3.565, 8.89, 8.119], [4.25, 2.17, 6.207], [1.002, 0.236, 14.038], [7.989, 0.851, 12.243], [6.614, 5.248, 22.801], [7.998, 7.211, 18.527], [3.902, 5.485, 22.901], [3.31, 5.401, 19.244], [-0.01, 3.034, 15.2], [0.634, 0.64, 16.61], [5.002, 5.447, 18.29], [4.018, 1.582, 22.94], [7.926, 0.134, 22.943], [6.547, 5.145, 13.407], [7.014, 3.637, 19.616], [9.287, 8.808, 18.732], [6.163, 10.373, 14.04], [6.683, 7.176, 22.114], [1.12, 3.441, 21.332], [4.98, 7.198, 23.334], [10.199, 3.366, 22.92], [8.926, 0.285, 18.419], [9.911, 5.318, 17.389], [8.9, 3.9, 16.37], [5.907, 0.586, 19.121], [10.174, 9.495, 15.568], [7.982, 1.272, 20.659], [9.192, 5.124, 14.636], [9.276, 8.956, 22.736], [2.024, 3.98, 19.613], [0.3, 1.265, 18.525], [2.932, 8.133, 15.609], [7.555, 1.834, 18.728], [7.742, 7.934, 23.507], [8.029, 6.058, 20.97], [8.892, 4.985, 22.494], [5.409, 1.832, 21.507], [1.978, 8.387, 19.016], [2.432, 1.992, 21.859], [4.612, 5.272, 21.086], [4.537, 4.598, 15.452], [2.047, 4.898, 22.338], [2.696, -0.126, 23.1], [8.201, 8.889, 21.026], [6.104, 3.754, 21.352], [2.364, 6.575, 17.858], [2.581, 6.926, 20.277], [0.533, 9.87, 19.482], [9.975, 6.645, 22.98], [3.891, 8.812, 22.57], [1.448, 6.873, 16.061], [4.102, 0.85, 18.215], [4.349, 3.533, 23.415], [5.21, -0.107, 23.06], [7.737, 3.172, 22.399], [4.525, 2.625, 17.671], [-0.041, 7.195, 19.626], [9.162, 5.719, 19.213], [2.313, 1.191, 18.958], [9.103, 1.677, 22.277], [8.619, 8.801, 16.739], [-0.076, 0.228, 22.888], [7.297, 7.522, 14.482], [5.616, 4.173, 16.971], [6.546, -0.008, 21.435], [7.23, 7.357, 16.489], [9.51, 2.802, 18.172], [2.595, 7.226, 22.796], [1.405, 0.096, 21.367], [2.928, 9.43, 20.684], [1.011, 6.703, 21.589], [5.516, 8.646, 21.167], [0.089, 1.728, 20.674], [10.215, 4.92, 20.854], [0.553, 8.672, 21.703], [3.517, 9.213, 17.975], [5.474, 8.211, 16.506], [4.454, 7.94, 12.959], [7.226, 2.809, 16.981], [1.729, 5.099, 14.983], [5.273, 2.338, 13.325], [2.932, 2.312, 15.041], [0.219, 4.468, 14.139], [1.227, 1.68, 15.197], [7.327, 5.336, 16.562], [0.196, 7.778, 14.851], [8.077, 6.097, 13.419], [7.598, 2.186, 14.49], [4.558, 0.951, 14.435], [3.177, 4.036, 14.618], [6.119, 8.524, 13.373], [6.884, 3.416, 13.276], [0.557, 8.437, 17.382], [3.17, 3.851, 12.802], [3.934, 2.268, 12.087], [4.224, 0.064, 16.085]]}, "run_times": ["melt and quench of 2 cells with the learned potential PET-MAD, 64 runs (164 atoms): 2,758 to 4,999 s each on 4 vCPUs (AMD EPYC, Intel Xeon).", "r²SCAN relaxation, 128 runs (164 atoms): 114 to 558 s each on 16 vCPUs (AMD EPYC, Intel Xeon).", "HSE06 single point, 4 runs (164 atoms): 427 to 525 s each on 16 vCPUs (AMD EPYC)."]}